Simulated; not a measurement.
{"formula": "GaCrGeO6", "space_group": "P4_2nm", "property": "magnetic ground state among collinear orders", "method": {"name": "r²SCAN+U (U = 1 eV on Cr)", "program": "dft", "known_error": "On oxides and halides with a U in our tests, it told rightly whether a magnet has a net moment or is an antiferromagnet in 158 of 184, missed measured ordered moments by 0.3 μB on average, and gave an order to 10 of 11 that really have none. Its competing phases and elements may have used any of our builds. Put on one zero, their energies agreed within 0.13 meV per atom in nine of ten, but about one magnetic run in fifty ended in another state."}, "notes": ["The moments are spins alone, and a site's is that within a sphere whose radius is about 0.4 of its atom's shortest bond.", "A label such as O1 counts that element's sites, in the structure's order.", "The polarisation is averaged over about 0.1 eV."], "caution": "Some of these results are doubtful; see the notes after them.", "values": {"magnetic_order": "ferromagnetic", "kind_of_order_is_decided_in_this_method": false, "net_moment_μB_per_formula_unit": 1.0, "magnetisation_T": 0.14, "site_moments_μB": {"Cr": 1.2, "O1": -0.08, "O2": -0.07, "O3": -0.08}, "spin_polarisation_at_fermi_level_percent": 100, "whole_band_gap_of_the_insulating_spin_eV": 1.8, "list_of_orders": [{"order": "parallel spins", "energy_meV_per_magnetic_atom": 0}, {"order": "spins opposed in none of the Cr–Cr pairs at 4.42 Å and half at 5.37 Å", "energy_meV_per_magnetic_atom": 2.5}, {"order": "spins opposed in none of the Cr–Cr pairs at 4.42 Å and all at 5.37 Å", "energy_meV_per_magnetic_atom": 3.9}, {"order": "spins opposed in half of the Cr–Cr pairs at 4.42 Å and half at 5.37 Å", "energy_meV_per_magnetic_atom": 6.3}, {"order": "spins opposed in all of the Cr–Cr pairs at 4.42 Å and half at 5.37 Å", "energy_meV_per_magnetic_atom": 8.8}]}, "structure": {"cell": {"a": 4.425, "c": 8.733}, "sites": [["Ga", "2a", 0, 0, 0], ["Cr", "2a", 0, 0, 0.3337], ["Ge", "2a", 0, 0, 0.667], ["O", "4c", 0.1889, 0.1889, 0.4978], ["O", "4c", 0.1996, 0.1996, 0.1717], ["O", "4c", 0.2031, 0.2031, 0.8274]], "relaxed_in": "r²SCAN+U (U = 1 eV on Cr)", "starting_structure": "a calculated one from the Alexandria database"}, "ground_state": {"method": "r²SCAN+U", "program": "dft", "energy_above_hull_meV_per_atom": 91}, "notes_on_the_results": {"notes": ["By their coarse meshes of k-points, the list's energies can be several meV off.", "The magnetic order is undecided, since the lowest states are too close to rank with confidence. One of them has opposed spins and no net moment, and the values are for another.", "This is the lowest state found from 13 collinear starts. The list's distances and energies, per Cr, are from rougher runs with fewer k-points, on the structure relaxed from parallel spins. With the two compared states relaxed and with the full k-points, the best other state of short period (spins opposed in none of the pairs at 4.42 Å and all at 5.37 Å) lies 3.7 meV per Cr higher. An order that turns over less often, as with two layers up and two down, or unevenly, as with one spin in four, lies closer to parallel spins, at +2.5 meV per Cr with the full k-points, but isn't counted as the best other state. The list leaves out the state without moments, which lies at +826.", "The electrons with a U may settle in several states, and this is the lowest that a search found in this cell.", "It is a half-metal, with its gap in the minority spin.", "The crystal comes out as a metal with its U, which suits insulators: a U favours moments, and an order of charges or orbitals that would open a gap can be missed."]}}